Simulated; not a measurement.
{"formula": "ScHfTe4", "space_group": "P2/m", "property": "electric field gradients and quadrupole couplings", "method": {"name": "r²SCAN+rVV10", "program": "dft", "known_error": "In our tests on 74 crystals, 83 quadrupole couplings of various elements lay typically 10% from the measured ones, and within 25% four times in five, though small ones can be far off."}, "notes": ["The gradients are for atoms at rest. Vzz is the tensor's principal value of largest size. A coupling is the size of eQVzz/h, for the isotope's tabulated quadrupole moment Q (Stone, IAEA, INDC(NDS)-0833, 2021). A site's number counts its element's sites in the structure's order.", "Spin–orbit coupling is left out, which can move the gradients at and beside Hf and Te. In our tests it moved some heavy elements' by next to nothing, and Bi's in Bi₂Se₃ by over half."], "caution": "Some of these results are doubtful; see the notes after them.", "values": {"sites": {"Sc": {"Vzz_1e21_V_per_m2": -1.2, "asymmetry": 0.32, "Vzz_axis": "at 50° to its shortest bond (to Te)", "isotope": "45Sc", "quadrupole_coupling_size_MHz": 6.39, "highest_NQR_line_MHz": 1.35}, "Hf": {"Vzz_1e21_V_per_m2": -7.19, "asymmetry": 0.43, "isotope": "177Hf", "quadrupole_coupling_size_MHz": 586, "highest_NQR_line_MHz": 123}, "Te1": {"Vzz_1e21_V_per_m2": -2.93, "asymmetry": 0.44}, "Te2": {"Vzz_1e21_V_per_m2": -2.78, "asymmetry": 0.76}}}, "structure": {"cell": {"a": 6.659, "b": 3.971, "c": 6.902, "beta": 90.19}, "sites": [["Sc", "1a", 0, 0, 0], ["Hf", "1f", 0, 0.5, 0.5], ["Te", "2m", 0.262, 0, 0.3366], ["Te", "2n", 0.2615, 0.5, 0.8302]], "relaxed_in": "r²SCAN+rVV10", "starting_structure": "a calculated one from the Alexandria database"}, "ground_state": {"method": "r²SCAN+rVV10", "program": "dft", "energy_above_hull_meV_per_atom": 45, "magnetic_order": "none"}, "notes_on_the_results": {"notes": ["At Hf, Te1 and Te2, a coarser mesh of k-points may change the gradient by up to a quarter, or by 0.04 × 10²¹ V/m² where it is small."]}, "run_times": {"this_property": ["r²SCAN+rVV10 single point with electric field gradients, 2 runs (6 atoms): 18 s (1,008 k-points) and 30 s (2,160 k-points) on 16 vCPUs (AMD EPYC)."]}}